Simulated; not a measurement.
{"formula": "BaCuRuO5", "space_group": "C2/c", "property": "plasma frequency and Fermi velocity", "method": {"name": "r²SCAN+U (U = 3 eV on Cu)", "program": "The DFT code and BoltzTraP2 26.3.1", "known_error": "In our tests on 28 metals, its plasma frequencies missed the measured ones by 13% in the median and were mostly too high, most of all in the magnets Fe and FeSn, at 1.7 and 2.6 times the measured."}, "notes": ["BoltzTraP2 interpolated the bands from 388 irreducible k-points. The sums over the Fermi surface are at 300 K, without spin–orbit coupling. The plasma frequency is Drude's, unscreened. All electrons are taken to have one mean free path λ, which isn't calculated. Correlations that make electrons heavier are left out.", "These figures depend on the U, and this method can leave a real Mott insulator metallic.", "These are the figures of the magnetic order that is given, and can change much with that order.", "The remaining notes are on the crystal's structure and ground state.", "r²SCAN+U can choose the wrong magnetic order, or give one to a crystal that really has none."], "caution": "The crystal's structure or ground state is in some doubt; see the notes after the results.", "structure": {"cell": {"a": 6.476, "b": 9.521, "c": 7.297, "beta": 107.35}, "sites": [["Ba", "4e", 0, 0.3382, 0.25], ["Cu", "4e", 0, 0.6882, 0.25], ["Ru", "4a", 0, 0, 0], ["O", "4e", 0, 0.0586, 0.25], ["O", "8f", 0.0811, 0.1857, 0.5868], ["O", "8f", 0.2035, 0.4426, 0.9382]], "relaxed_in": "r²SCAN+U (U = 3 eV on Cu)", "starting_structure": "a calculated one from the Alexandria database"}, "values": {"plasma_frequency_eV": 0.58, "rms_fermi_velocity_1e5_m_per_s": 0.84, "resistivity_times_mean_free_path_1e-16_ohm_m2": 141, "lowest_plasma_frequency_eV": 0.43, "highest_plasma_frequency_eV": 0.73, "resistivity_times_mean_free_path_along_best_axis_1e-16_ohm_m2": 107, "resistivity_times_mean_free_path_along_worst_axis_1e-16_ohm_m2": 205}, "ground_state": {"method": "r²SCAN+U", "program": "dft", "energy_above_hull_meV_per_atom": 120, "magnetic_order": "antiferromagnetic", "kind_of_order_is_decided_in_this_method": false}, "notes_on_the_results": {"notes": ["The plasma frequency is 0.73 eV at 8° from c, 0.53 along b and 0.43 at 8° from the normal to the bc plane, with a root mean square of 0.58. On their own k-mesh, these sums have 0.24 states per eV and atom at the Fermi level.", "The resistivity times λ is 107 × 10⁻¹⁶ Ω m² at 6° from the normal to the ab plane, 142 along b and 205 at 6° from a, with a harmonic mean of 141.", "The remaining notes are on the crystal's structure and ground state.", "The magnetic order is undecided, since the lowest states are too close to rank with confidence.", "The crystal comes out as a metal with its U, which suits insulators: a U favours moments, and an order of charges or orbitals that would open a gap can be missed.", "The ground state leaves out spin–orbit coupling, which is strong on Ru, and can change or remove the moments, and with them the order and any gap."]}, "run_times": {"this_property": ["r²SCAN+U single point with band energies, 6 runs (32 atoms, 216 k-points, spin-polarised): from 89 s (bands at 55 k-points) to 3.3 min (bands at 320 k-points) on 16 vCPUs (AMD EPYC), summing to 13 min.", "BoltzTraP2, band interpolation and Boltzmann transport, 3 runs (32 atoms, 16 bands): from 3 s (55 irreducible k-points) to 4 s (388 irreducible k-points) on 4 vCPUs (AMD EPYC), summing to 10 s.", "Together these used 3.4 vCPU-hours."]}}